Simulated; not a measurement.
{"formula": "La4Te3", "space_group": "I-43d", "property": "relaxed structure and formation energy", "method": {"name": "r²SCAN+rVV10", "program": "dft", "known_error": "On compounds with a large volume per atom in our tests, it missed measured formation enthalpies by 0.06 eV per atom and volumes by 1.7% on average. Its competing phases and elements may have used any of our builds. Put on one zero, their energies agreed within 0.13 meV per atom in nine of ten, but about one magnetic run in fifty ended in another state."}, "notes": ["A learned potential took the relaxation's first steps, and DFT finished it. No distortion of lower symmetry was looked for, except any that an order of spins or orbitals brings, so the crystal may be unstable against one.", "The values with spin–orbit coupling rest on a further run, with no atom moved. All the others leave it out.", "The hull is built from a list of measured and predicted phases of these elements, in the same method. Most of those were relaxed by a learned potential and then loosely by DFT, which in a few left the potential's cell as it was.", "The states at the Fermi level are averaged over about 0.1 eV.", "The formation energy is relative to double hcp La and trigonal Te.", "Our list of phases has no other structure of this formula, so none was compared."], "values": {"formation_energy_eV_per_atom": -1.552, "energy_above_hull_meV_per_atom": 31, "cohesive_energy_eV_per_atom": 5.04, "band_gap_eV": 0.0, "states_at_fermi_level_per_eV_per_atom": 0.33, "unenhanced_sommerfeld_coefficient_mJ_per_K2_per_mol_of_atoms": 0.78, "density_g_per_cm3": 7.06, "volume_Å3_per_atom": 31.51, "magnetic_order": "none", "formation_energy_with_spin_orbit_eV_per_atom": -1.547, "band_gap_with_spin_orbit_eV": 0.0, "states_at_fermi_level_with_spin_orbit_per_eV_per_atom": 0.33, "dimensions_of_bonding": 3, "is_polar": false, "nearest_neighbours_Å": {"La–Te": 3.2}, "neighbours": {"La": "6 Te (3 at 3.20 and 3 at 3.45 Å) and 3 La at 3.69 Å [LaTe₆ octahedron, angles 81 to 107°]", "Te": "8 La (4 at 3.20 and 4 at 3.45 Å)"}, "lowest_mixture_of_other_formulas": [{"formula": "LaTe", "space_group": "Fm-3m", "share_of_atoms": 0.571, "formation_energy_eV_per_atom": -1.842, "structure_is_from": "the Materials Project"}, {"formula": "La2Te", "space_group": "I4/mmm", "share_of_atoms": 0.429, "formation_energy_eV_per_atom": -1.236, "structure_is_from": "Alexandria"}], "energy_above_that_mixture_meV_per_atom": 31}, "structure": {"cell": {"a": 9.591}, "sites": [["La", "16c", 0.0713, 0.0713, 0.0713], ["Te", "12a", 0.375, 0, 0.25]], "relaxed_in": "r²SCAN+rVV10", "before_relaxation": {"source": "a calculated one from the Alexandria database", "space_group": "I-43d", "cell": {"a": 9.618}, "sites": [["La", "16c", 0.0715, 0.0715, 0.0715], ["Te", "12a", 0.375, 0, 0.25]]}}, "notes_on_the_results": {"notes": ["Through its 6 Te, La shares faces with 5 La, edges with 6 La, and corners with 15 La (La–Te–La 131 to 161°).", "The relaxed crystal is itself among the listed phases, one from Alexandria.", "No lower state came from starting with parallel spins.", "With spin–orbit coupling it has no gap, as the last band that the electrons could fill and the next overlap by at least 0.05 eV. Without it there is none, as they overlap by at least 0.07 eV. The two overlaps come from different k-points, so a change in them needn't all be the coupling's. With so many states at the Fermi level, that doesn't mean that it is near a gap."]}, "run_times": {"relaxation_and_ground_state": ["The learned potential PET-MAD, first guess at the structure, which DFT may not use (14 atoms): 10 s on 4 vCPUs (Intel Xeon).", "r²SCAN+rVV10 single point (14 atoms, 3×3×3 k-mesh, spin-polarised): 3 s on one H100 GPU.", "r²SCAN+rVV10 single point (14 atoms, 5×5×5 k-mesh, spin-polarised, light settings): 18 s on 16 vCPUs (Intel Xeon).", "r²SCAN+rVV10 single point, 3 runs (14 atoms): from 11 s (5×5×5 k-mesh, light settings) to 28 s (6×6×6 k-mesh) on 4 vCPUs, summing to 62 s.", "r²SCAN+rVV10 relaxation, 2 runs (14 atoms): 3 s (5×5×5 k-mesh, 2 steps) and 4 s (4×4×4 k-mesh, 5 steps) on one H100 GPU.", "r²SCAN+rVV10 single point with band energies (14 atoms, 5×5×5 k-mesh, bands at 30 k-points): 64 s on 4 vCPUs (Intel Xeon 6975P-C).", "r²SCAN+rVV10 single point with density of states (14 atoms, 4×4×4 k-mesh, 8×8×8 k-mesh for the density of states): 34 s on 4 vCPUs (AMD EPYC 9R45).", "r²SCAN+rVV10+SOC single point with density of states (14 atoms, 4×4×4 k-mesh, 8×8×8 k-mesh for the density of states): 3.4 min on 16 vCPUs (Intel Xeon).", "r²SCAN+rVV10+SOC single point with band energies (14 atoms, 4×4×4 k-mesh, bands at 7 k-points): 52 s on 4 vCPUs (AMD EPYC 9R45).", "Together these used 73 vCPU-minutes and 10 s of an H100."]}}